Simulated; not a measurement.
{"formula": "Ca3H5Cl", "space_group": "Cmcm", "property": "band gap", "method": {"name": "HSE06, without phonons or spin–orbit coupling, but for the values that name the coupling", "program": "dft", "known_error": "In our tests on 150 semiconductors to which it gave 1 to 4 eV, HSE06 missed the measured gap by 0.3 eV on average, and was up to about 1 eV too narrow in ionic ones."}, "notes": ["HSE06's band edges were sought on its k-mesh, at points where the ground state's bands lie at or near their edges, and where its own levels pointed to a narrower gap. So a place that symmetry doesn't fix is usually taken from those bands, and is only rough.", "Coordinates of k are in the reciprocal axes of the conventional cell."], "values": {"band_gap_eV": 2.97, "gap_type": "indirect", "valence_top_at": "zone-boundary point k = (0, 1, 0)", "conduction_bottom_at": "near k = (0.5, 0, 0)", "least_direct_gap_eV": 3.28, "least_direct_gap_at": "Γ", "band_gap_with_spin_orbit_eV": 2.97}, "structure": {"cell": {"a": 3.733, "b": 12.44, "c": 10.644}, "sites": [["Ca", "4c", 0, 0.0805, 0.25], ["Ca", "8f", 0, 0.3758, 0.0427], ["H", "4a", 0, 0, 0], ["H", "8f", 0, 0.1933, 0.0694], ["H", "8f", 0, 0.4574, 0.64], ["Cl", "4c", 0, 0.8469, 0.25]], "relaxed_in": "r²SCAN", "starting_structure": "a calculated one from the Alexandria database"}, "ground_state": {"method": "r²SCAN", "program": "dft", "energy_above_hull_meV_per_atom": 26, "band_gap_eV": 2.45, "magnetic_order": "none"}, "notes_on_the_results": {"notes": ["Spin–orbit coupling doesn't change the gap in r²SCAN on this structure, and so is taken not to change HSE06's."]}, "run_times": {"this_property": ["HSE06 single point with band energies (18 atoms, 48 k-points, bands at 1 k-point): 16 s on 16 vCPUs (AMD EPYC).", "r²SCAN+SOC single point with band energies (18 atoms, 48 k-points, with a search for the band edges over many further k-points): 31 s on 16 vCPUs (Intel Xeon).", "Together these used 13 vCPU-minutes.", "Of these, the runs added for a study of the band edges with spin–orbit coupling (methods run: r²SCAN+SOC) used 8.3 vCPU-minutes.", "A calculation may also rest on runs that weren't added for it."]}}